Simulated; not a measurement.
{"formula": "Gd3B2N4", "space_group": "Immm", "property": "relaxed structure and formation energy", "method": {"name": "r²SCAN", "program": "dft", "known_error": "On compounds other than oxides and halides in our tests, it missed measured formation enthalpies by 0.06 eV per atom and volumes by 1.6% on average. Its competing phases and elements may have used any of our builds. Put on one zero, their energies agreed within 0.13 meV per atom in nine of ten, but about one magnetic run in fifty ended in another state."}, "notes": ["A learned potential took the relaxation's first steps, and DFT finished it. No distortion of lower symmetry was looked for, except any that an order of spins or orbitals brings, so the crystal may be unstable against one.", "The hull is built from a list of measured and predicted phases of these elements, in the same method. Most of those were relaxed by a learned potential and then loosely by DFT, which in a few left the potential's cell as it was.", "The states at the Fermi level are averaged over about 0.1 eV.", "A label such as Gd1 counts that element's sites, in the structure's order.", "Our list of phases has no other structure of this formula, so none was compared.", "r²SCAN can choose the wrong magnetic order in a metal."], "caution": "Some of these results are doubtful; see the notes after them.", "structure": {"cell": {"a": 3.423, "b": 6.15, "c": 10.578}, "sites": [["Gd", "2a", 0, 0, 0], ["Gd", "4j", 0.5, 0, 0.2985], ["B", "4h", 0, 0.1434, 0.5], ["N", "8l", 0, 0.2589, 0.3787]], "relaxed_in": "r²SCAN", "before_relaxation": {"source": "a calculated one, made by putting other elements into a structure from the Materials Project or the Crystallography Open Database and relaxing it with the learned potential PET-OMat", "space_group": "Immm", "cell": {"a": 3.45, "b": 6.158, "c": 10.584}, "sites": [["Gd", "2a", 0, 0, 0], ["Gd", "4j", 0.5, 0, 0.3006], ["B", "4h", 0, 0.1438, 0.5], ["N", "8l", 0, 0.2586, 0.3782]]}}, "values": {"formation_energy_eV_per_atom": -1.553, "energy_above_hull_meV_per_atom": 4, "cohesive_energy_eV_per_atom": 6.4, "band_gap_eV": 0.0, "states_at_fermi_level_per_eV_per_atom": 0.11, "unenhanced_sommerfeld_coefficient_mJ_per_K2_per_mol_of_atoms": 0.25, "density_g_per_cm3": 8.19, "volume_Å3_per_atom": 12.37, "magnetic_order": "antiferromagnetic", "kind_of_order_is_decided_in_this_method": false, "net_moment_μB_per_formula_unit": 0.0, "dimensions_of_bonding": 3, "is_polar": false, "nearest_neighbours_Å": {"B–N": 1.47, "Gd–N": 2.39}, "neighbours": {"Gd1": "8 N at 2.60 Å, 4 B at 2.78 Å and 10 Gd (2 at 3.42, 4 at 3.59 and 4 at 3.74 Å)", "Gd2": "6 N (2 at 2.39 and 4 at 2.49 Å), 4 B at 2.87 Å and 10 Gd at 3.42 to 3.74 Å", "B": "2 N at 1.47 Å (122° apart), 1 B at 1.76 Å and 2 Gd at 2.78 Å", "N": "1 B at 1.47 Å and 5 Gd (1 at 2.39, 2 at 2.49 and 2 at 2.60 Å)"}, "lowest_mixture_of_other_formulas": [{"formula": "Gd4B2N5", "space_group": "C2/m", "share_of_atoms": 0.752, "formation_energy_eV_per_atom": -1.6, "structure_is_by_analogy": true}, {"formula": "GdBN2", "space_group": "R-3c", "share_of_atoms": 0.205, "formation_energy_eV_per_atom": -1.588, "structure_is_from": "the Materials Project"}, {"formula": "GdB4", "space_group": "P4/mbm", "share_of_atoms": 0.043, "formation_energy_eV_per_atom": -0.646, "structure_is_from": "the Materials Project"}], "energy_above_that_mixture_meV_per_atom": 4}, "notes_on_the_results": {"notes": ["Through its 8 N, Gd1 shares faces with 2 Gd, edges with 8 Gd, and corners with 8 Gd. Through its 6 N, Gd2 shares edges with 10 Gd, and corners with 4 Gd (Gd–N–Gd 170°). That count leaves out B.", "The formation energy is relative to ferromagnetic hcp Gd, α-rhombohedral B and N₂ molecules.", "The relaxed crystal is itself among the listed phases, one built by analogy with a form of Nd₃B₂N₄.", "The magnetic order is undecided, since the lowest states are too close to rank with confidence.", "Its electrons could fill whole bands, but these overlap the next by at least 1.99 eV."]}, "run_times": {"relaxation_and_ground_state": ["r²SCAN single point, 5 runs (9 atoms, spin-polarised): from 10 s (96 k-points) to 39 s (384 k-points, light settings) on 4 vCPUs (Intel Xeon), summing to 1.9 min.", "r²SCAN single point, 10 runs (spin-polarised): from 9 s (18 atoms, 192 k-points, light settings) to 52 s (18 atoms, 240 k-points, light settings) on 16 vCPUs (Intel Xeon), summing to 3.5 min.", "r²SCAN relaxation, 2 runs (spin-polarised): 16 s (9 atoms, 432 k-points, 6 steps) and 77 s (18 atoms, 480 k-points, 4 steps) on 16 vCPUs (Intel Xeon).", "r²SCAN single point with band energies (18 atoms, 480 k-points, bands at 197 k-points, spin-polarised): 43 s on 16 vCPUs (Intel Xeon).", "Together these used 1.7 vCPU-hours."]}}